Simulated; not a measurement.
{"formula": "Rb5LiO2Te", "space_group": "P4/mmm", "property": "point defect", "of": {"defect": "O vacancy"}, "method": {"name": "DD-RSH-CAM supercell at one k-point, with the atoms held where r²SCAN+rVV10 left them after a search in PBEsol, and corrected for its size", "program": "VASP 6.6.1, with our DFT code for the band gap and the permittivities, and pydefect 0.10.1 for the correction", "known_error": "Seven anion vacancies' levels were 0.2 eV from measured ones on average."}, "notes": ["Charges from +2 to 0 were calculated, in a supercell of 54 atoms whose images lie 12.3 Å apart. There, at one mean-value k-point, away from Γ, VASP relaxed five defect structures with PBEsol, and then, with r²SCAN+rVV10, the best at each charge that the defect held. A relaxation stops, often at its first step in the second functional, once it is predicted to gain under 4 meV more in the first or 8 meV in the second, and that gain is counted. One that runs out of steps may have up to 50 meV left. The size correction (after Kumagai and Oba) uses a static permittivity of 7.4 to 7.7 by axis.", "VASP then ran DD-RSH-CAM on three of the defect's structures and on the perfect cell, with the atoms held. Those are the states that were stable in r²SCAN or might become so, and the hybrid hasn't tested any other charge. The valence-band top is the perfect cell's highest level, moved by r²SCAN's step from its k-point to the true top, and the gap of 3.6 eV is DD-RSH-CAM's by our DFT code. These values leave out spin–orbit coupling, which hardly changes the ground state's gap. DD-RSH-CAM's share of exact exchange falls from 100% at short range to 31% at long range, which is the inverse of the crystal's electronic permittivity, and is half way between at 0.4 Å.", "The remaining notes are on the crystal's structure and ground state.", "Without spin–orbit coupling, a narrow gap in r²SCAN+rVV10 of a compound of Sb, Te, Hg or Tl can be too wide as well as too narrow."], "caution": "Some of these results are doubtful; see the notes after them.", "structure": {"cell": {"a": 5.541, "c": 9.422}, "sites": [["Rb", "1a", 0, 0, 0], ["Rb", "4i", 0, 0.5, 0.2624], ["Li", "1b", 0, 0, 0.5], ["O", "2g", 0, 0, 0.3127], ["Te", "1c", 0.5, 0.5, 0]], "relaxed_in": "r²SCAN+rVV10", "starting_structure": "a calculated one from the Alexandria database"}, "values": {"host_band_gap_eV": 3.6, "stable_charges": [2, 1, 0], "further_charges_may_be_stable": true, "transition_levels": [{"charges": "+2/+1", "above_valence_band_eV": 1.1, "below_conduction_band_eV": 2.5}, {"charges": "+1/0", "above_valence_band_eV": 2.54, "below_conduction_band_eV": 1.07}]}, "ground_state": {"method": "r²SCAN+rVV10", "program": "our DFT code", "energy_above_hull_meV_per_atom": 41, "magnetic_order": "none"}, "notes_on_the_results": {"notes": ["As the Fermi level rises through the gap, the defect's charge goes from +2 to +1, then 0. (+2/+1) lies 1.10 eV above the valence-band top and 2.50 eV below the conduction-band bottom. (+1/0) lies 2.54 eV above the valence-band top and 1.07 eV below the conduction-band bottom. No negative state was found to be stable in the gap.", "Counting from the valence-band top, the study from r²SCAN+rVV10's energies, in HSE06's gap of 2.0 eV, has (+2/+1) at 0.09 eV; (+1/0) at 1.35 eV. That puts (+2/+1) 1.87 eV and (+1/0) 0.61 eV below HSE06's conduction-band bottom.", "At a charge of +2, its nearest Li (at first 1.77 Å away) moves about 0.2 Å inwards. At a charge of +1, with one unpaired electron and 72% of the atoms' spin on one Li and four Rb, its nearest Li (at first 1.77 Å away) moves about 0.15 Å outwards. At a charge of 0, its nearest Li (at first 1.77 Å away) moves about 0.25 Å outwards.", "At a charge of +2, DD-RSH-CAM leaves a force of 0.8 eV/Å, net of any in the perfect cell, on an atom, so that state might gain up to some tenths of an eV by relaxing.", "No run was made at a negative charge, since the search stops where PBEsol shows no level of the defect's own for more electrons, so such a state isn't ruled out.", "In the study in r²SCAN, the last hole at a charge of +2 is bound hardly more deeply, if at all, than one that traps itself in the perfect crystal, which gains perhaps 0.21 eV with its self-interaction avoided. So it may belong or pass to the host, and that charge may not be stable. In our tests on nine oxides of Zn, Cd or main-group metals, DD-RSH-CAM's gap was always wider than the measured one, by 0.7 eV on average. So this gap may be too wide, and levels may lie nearer one edge or both than is given."]}, "run_times": {"this_property": ["Our DFT code, r²SCAN DFPT permittivity and Born charges with their ground state (9 atoms, 72 k-points, further k-points of its own for the field's response): 20 s on 16 vCPUs (Intel Xeon).", "Our DFT code, RPA@r²SCAN dielectric matrix at one q-point with its ground state (9 atoms, 2 k-points, 1,207 empty bands, 150 eV screening cutoff): 39 s on 16 vCPUs (Intel Xeon).", "Our DFT code, DD-RSH-CAM single point (9 atoms, 75 k-points): 77 s on 16 vCPUs (Intel Xeon).", "Our DFT code, DD-RSH-CAM's screened stand-in single point with band energies (9 atoms, 75 k-points, bands at 1 k-point): 81 s on 16 vCPUs (Intel Xeon).", "Our DFT code, r²SCAN single point, 2 runs (9 atoms): 4 s (36 k-points) and 12 s (128 k-points) on 4 vCPUs.", "Our DFT code, r²SCAN single point with band energies, 3 runs (9 atoms): from 4 s (36 k-points, bands at 13 k-points) to 14 s (64 k-points, bands at 4 k-points) on 4 vCPUs, summing to 32 s.", "Our DFT code, HSE06 single point with band energies (9 atoms, 75 k-points, bands at 1 k-point): 70 s on 16 vCPUs (Intel Xeon).", "Our DFT code, r²SCAN DFPT Γ-point phonons, permittivity and Born charges with their ground state (9 atoms, 72 k-points, further k-points of its own for the field's response): 58 s on 16 vCPUs (AMD EPYC).", "pydefect, finite-size charge corrections, 8 runs: 2 to 3 s each on 4 vCPUs, summing to 22 s.", "Its runs, timed or not, include those on the perfect crystal, and the semilocal search for the defect's structures."]}}